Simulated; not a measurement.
{"formula": "Y3PtAu2In3", "space_group": "P-62m", "property": "relaxed structure and formation energy", "method": {"name": "r²SCAN", "program": "our DFT code", "known_error": "On alloys and other crystals with few anions or none in our tests, it missed measured formation enthalpies by 0.05 eV per atom and volumes by 1.5% on average. Its competing phases and elements may have used any of our builds. Put on one zero, their energies agreed within 0.13 meV per atom in nine of ten, but about one magnetic run in fifty ended in another state."}, "notes": ["A learned potential took the relaxation's first steps, and DFT finished it. No distortion of lower symmetry was looked for, except any that an order of spins or orbitals brings, so the crystal may be unstable against one.", "The values with spin–orbit coupling rest on a further run, with no atom moved. All the others leave it out. In our tests on six compounds, our DFT code and VASP differed by 0.01 eV per atom on average in the coupling's effect on the formation energy.", "The hull is built from a list of measured and predicted phases of these elements, in the same method. Most of those were relaxed by a learned potential and then loosely by DFT, which in a few left the potential's cell as it was.", "In our tests the cohesive energies of 22 transition metals missed by 0.4 eV per atom on average, and a compound carries its elements' errors in proportion.", "The states at the Fermi level are averaged over about 0.1 eV.", "The formation energy is relative to hcp Y (ferromagnetic in r²SCAN, unlike the real metal; the moments lower that metal by about 40 meV per Y atom), fcc Pt, fcc Au and tetragonal In.", "Our list of phases has no other structure of this formula, so none was compared."], "values": {"formation_energy_eV_per_atom": -0.965, "energy_above_hull_meV_per_atom": 0, "cohesive_energy_eV_per_atom": 4.53, "band_gap_eV": 0.0, "states_at_fermi_level_per_eV_per_atom": 0.42, "unenhanced_sommerfeld_coefficient_mJ_per_K2_per_mol_of_atoms": 0.99, "density_g_per_cm3": 9.88, "volume_Å3_per_atom": 22.42, "magnetic_order": "none", "formation_energy_with_spin_orbit_eV_per_atom": -0.979, "band_gap_with_spin_orbit_eV": 0.0, "states_at_fermi_level_with_spin_orbit_per_eV_per_atom": 0.44, "dimensions_of_bonding": 3, "is_polar": false, "nearest_neighbours_Å": {"Pt–In": 2.78, "Au–In": 2.9, "Y–Au": 3.06}, "neighbours": {"Y": "4 Au at 3.06 Å, 1 Pt at 3.08 Å and 6 In (2 at 3.29 and 4 at 3.35 Å)", "Pt": "6 In at 2.78 Å and 3 Y at 3.08 Å", "Au": "3 In at 2.90 Å and 6 Y at 3.06 Å", "In": "2 Pt at 2.78 Å, 2 Au at 2.90 Å, 6 Y (2 at 3.29 and 4 at 3.35 Å) and 2 In at 3.39 Å"}, "shortest_distances_of_other_pairs_Å": {"Y–Y": 3.96, "Pt–Pt": 3.96, "Au–Au": 3.96}, "lowest_mixture_of_other_formulas": [{"formula": "YAuIn", "space_group": "P-62m", "share_of_atoms": 0.667, "formation_energy_eV_per_atom": -0.868, "structure_is_from": "the Materials Project"}, {"formula": "YPtIn", "space_group": "P-62m", "share_of_atoms": 0.333, "formation_energy_eV_per_atom": -1.126, "structure_is_from": "the Materials Project"}], "energy_above_that_mixture_meV_per_atom": -11}, "structure": {"cell": {"a": 7.673, "c": 3.957}, "sites": [["Y", "3f", 0.4019, 0, 0], ["Pt", "1a", 0, 0, 0], ["Au", "2d", "1/3", "2/3", 0.5], ["In", "3g", 0.7449, 0, 0.5]], "relaxed_in": "r²SCAN", "before_relaxation": {"source": "a calculated one from the Open Quantum Materials Database", "space_group": "P-62m", "cell": {"a": 7.74, "c": 3.958}, "sites": [["Y", "3f", 0.4004, 0, 0], ["Pt", "1a", 0, 0, 0], ["Au", "2d", "1/3", "2/3", 0.5], ["In", "3g", 0.7431, 0, 0.5]]}}, "notes_on_the_results": {"notes": ["The relaxed crystal is itself among the listed phases, one from OQMD.", "No lower state came from starting with parallel or opposed spins."]}, "run_times": {"relaxation_and_ground_state": ["The learned potential PET-MAD, first guess at the structure, which DFT may not use (9 atoms): 11 s on 4 vCPUs (AMD EPYC).", "Our DFT code, r²SCAN single point, 10 runs (9 atoms): from 10 s (225 k-points, light settings) to 35 s (225 k-points, spin-polarised, light settings) on 4 vCPUs (AMD EPYC), summing to 3.3 min.", "Our DFT code, r²SCAN single point, 4 runs (18 atoms, spin-polarised, light settings): from 15 s (5×5×5 k-mesh) to 32 s (180 k-points) on 16 vCPUs (AMD EPYC), summing to 97 s.", "Our DFT code, r²SCAN relaxation (9 atoms, 225 k-points, 7 steps): 37 s on 4 vCPUs (AMD EPYC).", "Our DFT code, r²SCAN relaxation (9 atoms, 637 k-points, 8 steps): 26 s on 16 vCPUs (AMD EPYC).", "Our DFT code, r²SCAN single point with band energies (9 atoms, 250 k-points, bands at 128 k-points): 11 s on 16 vCPUs (AMD EPYC).", "Our DFT code, r²SCAN single point with density of states (9 atoms, 128 k-points, 1,024-point k-mesh for the density of states): 24 s on 4 vCPUs (AMD EPYC).", "Our DFT code, r²SCAN+SOC single point with density of states (9 atoms, 128 k-points, 1,024-point k-mesh for the density of states): 24 s on 16 vCPUs (AMD EPYC).", "Together these used 60 vCPU-minutes."]}}